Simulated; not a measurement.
{"material": "amorphous SiO₂/largely crystalline HfO₂ with an oxide layer of 50% B and 50% Sc", "family": "dipole layers between amorphous silica and largely crystalline hafnia", "design": {"dopant": "B", "codopant": "Sc", "share": 50}, "added_cations_1e14_per_cm2": {"B": 3.63, "Sc": 3.63}, "method": "Learned potentials made this structure. NEP89 quenched the two films, and PET-MAD relaxed them, and then, with every mass set to 25 u, melted the middle of the stack at 5000 K, held it at 3200 K for 4.5 ps, cooled it to 1400 K in 9 ps and then to 100 K, and relaxed it. r²SCAN at 500 eV (PAW, Γ point, dipole correction) then relaxed it for up to 12 steps, towards 0.12 eV/Å. Atoms tagged 0 stayed where the potentials put them, and those tagged 2 moved as one body. The undoped stacks' and crystalline oxides' values were calculated beforehand in the DFT code, with the same PAW files. A threshold shift is the vacuum step of a blank, which is the same stack with a layer of HfO₂, less this stack's.", "check_against_measurements": "This method missed its check: for six elements, differences between mean shifts were 0.32 V off, where 0.25 was allowed and predicting no change gives 0.44. That supports a large change's direction, and not its size. The other quantities are unchecked. No measured shift was compared for B. Measured with Sc alone, in other stacks: −0.05 V for a whole film of its oxide, with fixed charge taken out (Adachi et al., ECS Transactions 11(4), 157, 2007).", "limits": "There is no silicon channel, gate metal or fixed charge, and the layer was put at the interface by hand. The potentials have no explicit long-range electrostatics. PET-MAD's energies favour large dipoles more than r²SCAN's do, so it probably exaggerates differences between layers. The slab's free faces can set its gap. The melt's height is fixed by an assumed volume for each oxide, which the added thickness mostly repeats.", "note": "This is one small glass. Its step scatters from glass to glass by 0.6 to 1.2 V, depending on the layer, so only the mean of many is a prediction. A state's shares are as the DFT code divides it among the atoms, and another division would give other shares.", "zero_of_the_shifts": "The blank only adds HfO₂ to HfO₂, which should shift nothing, yet its vacuum step lies 0.26 ± 0.05 V from that of the stack with no layer, for an unknown cause. So the zero of these shifts is unsure by about that much, and those from the blank were mostly more negative than the measured ones. This layer's mean shift is negative from the blank and positive from the stack with no layer, so the calculation doesn't show which way it moves a threshold.", "threshold_shift_of_all_cells_V": {"mean": -0.208, "standard_error": 0.075, "cells": 126, "mean_from_the_stack_with_no_layer": 0.061}, "r2SCAN": {"vacuum_step_hafnia_less_silica_eV": -1.093, "slab_gap_eV": 4.123, "highest_filled_state_shares": {"O": 0.94, "Si": 0.01, "Hf": 0.03, "B": 0.0, "Sc": 0.02}, "lowest_empty_state_shares": {"O": 0.39, "Si": 0.0, "Hf": 0.6, "B": 0.0, "Sc": 0.01}, "threshold_shift_V": -0.335, "largest_force_left_eV_per_angstrom": 0.081, "dopants": {"B": {"effective_coordination_number": 2.97, "oxygen_bond_angstrom": 1.37, "share_of_its_oxygens_on_Si": 0.58, "share_of_its_oxygens_on_Hf": 0.33}, "Sc": {"effective_coordination_number": 4.72, "oxygen_bond_angstrom": 2.088, "share_of_its_oxygens_on_Si": 0.35, "share_of_its_oxygens_on_Hf": 0.65}}, "Si_O_Si_bridges": 42, "oxygens_on_one_Si": 12, "O_O_bonds": 0}, "structure_from_the_learned_potentials": {"cell_angstrom": [10.5, 10.5, 29.0], "elements": "O Si Si Si O O O Si O O O Si Si O Si O Si Si Si O Si O O Si O O O Si Si O O O O O Si O O Si O O Si O O O O Si O O Si O O O O Si O Si O O O Si Si O O Si O O O O O O O O O O O O O O O Hf O O O Hf O O O Hf O O Hf O Hf O O O O Hf O O O Hf O O Hf O O Hf Hf Hf O O O Hf O Hf O O O O O Hf Hf Hf Hf O O O Hf Hf O O Hf O O O Hf Hf Hf O Hf O O O B O B Sc O O O B O O Sc O B O O O Sc O Sc O", "tags": "00111100000110111001000110100110001110100111110011010100111110001101111012212111111212121221211121122221122121122121221212122111122212221121222111111111111111111111", "positions_angstrom": [[3.377, 3.662, 6.067], [4.443, 4.417, 7.051], [7.224, 6.716, 9.223], [3.112, 0.055, 12.151], [8.868, 5.827, 13.045], [2.232, 6.965, 12.475], [4.053, 10.207, 8.516], [3.452, 9.07, 7.513], [10.32, 10.194, 5.881], [0.429, 7.787, 7.164], [9.6, 4.135, 7.379], [5.027, 6.786, 11.133], [4.869, 9.753, 9.886], [0.727, 4.237, 5.423], [5.128, 0.996, 14.098], [4.235, 0.256, 10.997], [1.238, 7.991, 11.673], [1.226, 7.245, 8.512], [0.24, 4.218, 8.497], [3.178, 5.528, 14.358], [5.361, 7.169, 6.995], [0.87, 9.965, 8.336], [9.397, 2.346, 5.39], [9.62, 7.146, 13.715], [0.746, 1.382, 10.145], [4.699, 8.564, 6.609], [6.97, 1.3, 11.642], [9.644, 3.925, 5.792], [10.428, 0.563, 9.011], [2.059, 9.399, 11.817], [9.113, 10.397, 9.687], [4.219, 6.012, 6.928], [7.773, 5.666, 8.023], [6.551, 6.678, 6.003], [1.113, 2.854, 10.753], [5.365, 3.356, 10.865], [10.466, 3.762, 10.006], [0.819, 9.331, 6.836], [2.199, 1.372, 12.292], [2.749, 7.837, 8.351], [1.814, 3.294, 6.27], [8.22, 7.944, 9.632], [0.949, 3.257, 12.368], [7.67, 9.571, 11.819], [5.308, 2.385, 13.272], [3.443, 6.92, 13.632], [6.019, 4.172, 6.658], [0.948, 5.666, 8.609], [7.89, 9.465, 10.177], [6.45, 9.958, 9.58], [9.992, 1.498, 7.757], [10.322, 7.986, 12.462], [1.41, 1.772, 5.86], [4.052, 4.056, 10.178], [2.364, 9.515, 6.385], [7.235, 5.285, 6.513], [6.533, 6.264, 10.648], [2.647, 3.325, 10.507], [0.925, 7.703, 10.089], [6.309, 2.75, 12.043], [8.372, 4.418, 13.665], [4.112, 3.984, 8.576], [5.928, 7.349, 8.523], [10.37, 1.303, 6.176], [4.014, 5.617, 10.619], [8.489, 0.22, 16.025], [1.483, 3.366, 7.868], [8.549, 8.03, 14.518], [4.641, 8.264, 10.529], [7.599, 3.635, 12.438], [7.128, 4.61, 14.701], [8.346, 4.826, 5.397], [8.629, 1.369, 19.947], [3.378, 5.29, 21.793], [10.377, 0.039, 21.79], [7.127, 9.094, 17.553], [6.877, 7.818, 21.602], [5.076, 1.436, 20.027], [4.842, 6.955, 12.746], [3.398, 7.917, 19.491], [5.124, 6.65, 19.933], [1.666, 3.91, 19.663], [1.578, 1.372, 19.752], [10.378, 3.816, 23.178], [1.845, 9.175, 19.375], [8.626, 2.523, 23.55], [3.356, 3.975, 17.778], [1.628, 1.153, 22.072], [2.443, 2.882, 14.165], [5.127, 7.775, 23.558], [3.378, 3.815, 23.175], [5.699, 4.402, 16.544], [5.129, 1.152, 22.072], [5.187, 9.276, 15.818], [10.135, 1.561, 17.89], [3.945, 0.027, 13.539], [3.376, 2.564, 21.589], [8.573, 0.076, 18.009], [5.012, 9.094, 19.085], [1.632, 4.963, 23.609], [3.378, 0.037, 21.786], [8.628, 6.408, 22.089], [1.627, 2.522, 23.543], [10.422, 9.498, 17.852], [1.599, 5.275, 18.184], [8.628, 10.219, 23.606], [10.378, 5.292, 21.797], [6.881, 8.009, 19.329], [10.377, 9.072, 23.185], [3.083, 2.674, 16.141], [6.876, 6.367, 18.03], [5.128, 2.521, 23.544], [10.37, 2.568, 21.591], [8.708, 5.398, 18.318], [5.128, 4.962, 23.608], [10.43, 8.099, 19.402], [10.369, 7.819, 21.603], [8.625, 7.776, 23.564], [8.634, 6.667, 19.94], [6.876, 2.566, 21.59], [10.335, 4.106, 17.986], [8.627, 1.156, 22.075], [6.828, 2.505, 19.525], [5.13, 6.404, 22.086], [6.879, 3.815, 23.177], [3.334, 6.55, 17.949], [5.272, 3.887, 19.444], [10.397, 6.602, 18.003], [1.562, 0.186, 17.891], [3.378, 9.071, 23.181], [6.88, 5.291, 21.794], [1.629, 10.218, 23.603], [10.312, 2.733, 19.524], [5.127, 10.218, 23.604], [1.625, 7.776, 23.556], [8.63, 4.964, 23.61], [5.03, 5.376, 18.148], [3.434, 2.668, 19.48], [6.878, 9.07, 23.184], [1.62, 6.642, 19.921], [1.628, 6.405, 22.086], [6.879, 0.038, 21.79], [3.376, 7.816, 21.601], [8.606, 9.13, 19.592], [7.079, 0.169, 12.389], [6.547, 0.114, 13.71], [1.904, 2.464, 13.026], [7.384, 9.275, 15.42], [9.635, 3.684, 14.442], [6.779, 1.236, 18.0], [3.48, 1.393, 17.892], [6.957, 4.35, 16.017], [3.361, 8.118, 14.75], [1.479, 1.555, 16.277], [5.143, 10.475, 17.536], [3.065, 9.514, 16.78], [3.835, 8.949, 15.745], [8.435, 3.886, 19.607], [8.061, 4.085, 16.812], [4.75, 1.455, 15.602], [10.238, 2.942, 16.259], [1.449, 4.228, 16.172], [1.302, 4.906, 14.262], [0.296, 6.51, 14.618]]}, "structure_after_r2SCAN": {"cell_angstrom": [10.5, 10.5, 29.0], "elements": "O Si Si Si O O O Si O O O Si Si O Si O Si Si Si O Si O O Si O O O Si Si O O O O O Si O O Si O O Si O O O O Si O O Si O O O O Si O Si O O O Si Si O O Si O O O O O O O O O O O O O O O Hf O O O Hf O O O Hf O O Hf O Hf O O O O Hf O O O Hf O O Hf O O Hf Hf Hf O O O Hf O Hf O O O O O Hf Hf Hf Hf O O O Hf Hf O O Hf O O O Hf Hf Hf O Hf O O O B O B Sc O O O B O O Sc O B O O O Sc O Sc O", "tags": "00111100000110111001000110100110001110100111110011010100111110001101111012212111111212121221211121122221122121122121221212122111122212221121222111111111111111111111", "positions_angstrom": [[3.377, 3.662, 6.067], [4.443, 4.417, 7.051], [7.228, 6.705, 9.213], [3.083, -0.042, 12.071], [8.919, 5.624, 12.871], [2.184, 6.877, 12.281], [4.053, 10.207, 8.516], [3.452, 9.07, 7.513], [10.32, 10.194, 5.881], [0.429, 7.787, 7.164], [9.6, 4.135, 7.379], [5.04, 6.755, 11.111], [4.895, 9.717, 9.856], [0.727, 4.237, 5.423], [5.058, 0.818, 14.043], [4.257, 0.192, 10.982], [1.168, 7.942, 11.606], [1.226, 7.245, 8.512], [0.24, 4.218, 8.497], [3.037, 5.312, 14.121], [5.361, 7.169, 6.995], [0.87, 9.965, 8.336], [9.397, 2.346, 5.39], [9.576, 6.968, 13.599], [0.734, 1.389, 10.128], [4.699, 8.564, 6.609], [6.884, 1.165, 11.605], [9.644, 3.925, 5.792], [10.428, 0.563, 9.011], [1.987, 9.35, 11.742], [9.114, 10.393, 9.685], [4.219, 6.012, 6.928], [7.773, 5.666, 8.023], [6.551, 6.678, 6.003], [1.094, 2.854, 10.724], [5.288, 3.264, 10.866], [10.443, 3.766, 10.004], [0.819, 9.331, 6.836], [2.234, 1.318, 12.139], [2.749, 7.837, 8.351], [1.814, 3.294, 6.27], [8.241, 7.927, 9.578], [0.943, 3.169, 12.356], [7.656, 9.468, 11.771], [5.272, 2.231, 13.268], [3.32, 6.74, 13.481], [6.019, 4.172, 6.658], [0.948, 5.666, 8.609], [7.902, 9.433, 10.134], [6.468, 9.925, 9.522], [9.992, 1.498, 7.757], [10.268, 7.902, 12.416], [1.41, 1.772, 5.86], [4.033, 4.038, 10.167], [2.364, 9.515, 6.385], [7.235, 5.285, 6.513], [6.555, 6.257, 10.644], [2.604, 3.366, 10.486], [0.829, 7.725, 10.032], [6.233, 2.614, 12.012], [8.326, 4.279, 13.551], [4.112, 3.984, 8.576], [5.928, 7.349, 8.523], [10.37, 1.303, 6.176], [4.037, 5.599, 10.571], [8.322, -0.137, 15.882], [1.483, 3.366, 7.868], [8.415, 7.743, 14.377], [4.668, 8.238, 10.52], [7.54, 3.482, 12.357], [7.1, 4.586, 14.583], [8.346, 4.826, 5.397], [8.456, 0.939, 19.766], [3.191, 4.839, 21.614], [10.19, -0.412, 21.611], [6.967, 8.698, 17.399], [6.689, 7.366, 21.424], [4.899, 1.008, 19.84], [4.786, 6.866, 12.715], [3.22, 7.513, 19.324], [4.939, 6.219, 19.75], [1.496, 3.486, 19.498], [1.379, 0.945, 19.589], [10.19, 3.365, 23.0], [1.665, 8.759, 19.186], [8.439, 2.071, 23.371], [3.203, 3.613, 17.647], [1.44, 0.702, 21.894], [2.458, 2.668, 14.098], [4.939, 7.324, 23.38], [3.191, 3.364, 22.997], [5.55, 4.106, 16.31], [4.942, 0.701, 21.894], [5.007, 8.975, 15.705], [9.964, 1.175, 17.71], [3.846, -0.119, 13.489], [3.189, 2.112, 21.411], [8.406, -0.326, 17.86], [4.845, 8.68, 18.94], [1.444, 4.511, 23.431], [3.19, -0.414, 21.608], [8.44, 5.957, 21.911], [1.439, 2.071, 23.365], [10.237, 9.106, 17.701], [1.427, 4.889, 18.04], [8.44, 9.768, 23.428], [10.191, 4.841, 21.618], [6.713, 7.596, 19.164], [10.189, 8.621, 23.007], [2.934, 2.322, 16.04], [6.714, 5.977, 17.86], [4.94, 2.07, 23.366], [10.183, 2.116, 21.413], [8.535, 4.992, 18.153], [4.941, 4.51, 23.43], [10.254, 7.691, 19.235], [10.181, 7.368, 21.425], [8.437, 7.325, 23.386], [8.454, 6.238, 19.775], [6.689, 2.114, 21.412], [10.169, 3.715, 17.844], [8.44, 0.704, 21.897], [6.66, 2.1, 19.359], [4.942, 5.953, 21.908], [6.692, 3.363, 22.999], [3.16, 6.172, 17.77], [5.127, 3.474, 19.231], [10.219, 6.209, 17.836], [1.359, -0.187, 17.729], [3.19, 8.619, 23.003], [6.692, 4.839, 21.616], [1.441, 9.766, 23.425], [10.138, 2.319, 19.358], [4.939, 9.766, 23.426], [1.437, 7.325, 23.378], [8.442, 4.512, 23.432], [4.86, 4.998, 17.959], [3.278, 2.282, 19.33], [6.69, 8.619, 23.006], [1.447, 6.223, 19.754], [1.44, 5.954, 21.908], [6.691, -0.414, 21.611], [3.188, 7.364, 21.423], [8.433, 8.706, 19.446], [7.013, 0.031, 12.342], [6.444, -0.08, 13.635], [1.92, 2.341, 12.942], [7.199, 8.942, 15.281], [9.541, 3.479, 14.324], [6.607, 0.84, 17.839], [3.286, 1.021, 17.757], [6.83, 4.107, 15.833], [3.153, 7.905, 14.606], [1.31, 1.223, 16.101], [4.962, 10.131, 17.457], [2.878, 9.197, 16.655], [3.655, 8.675, 15.618], [8.256, 3.465, 19.428], [7.888, 3.703, 16.634], [4.667, 1.193, 15.557], [10.092, 2.594, 16.104], [1.296, 3.907, 16.049], [1.166, 4.68, 14.181], [0.253, 6.348, 14.512]]}, "run_times": ["melt and quench of 2 cells with the learned potential PET-MAD, 64 runs (164 atoms): 2,344 to 6,112 s each on 4 vCPUs (AMD EPYC, Intel Xeon).", "r²SCAN relaxation, 128 runs (164 atoms): 100 to 1,274 s each on 16 vCPUs (AMD EPYC, Intel Xeon).", "HSE06 single point, 4 runs (164 atoms): 484 to 896 s each on 16 vCPUs (AMD EPYC, Intel Xeon)."]}